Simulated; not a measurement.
{"property": "formation energy and charge levels of a defect in a 2D semiconductor or insulator", "host": "monolayer WSe₂ (2H)", "formula": "WSe2", "defect": "W on a site of Se beside a vacancy on a site of Se across the layer", "symbol": "W_Se–v_Se(across)", "series": ["Atoms on a site of Se, beside a vacancy on a site of Se across the layer, in monolayer WSe₂, with what is put in changing", "Monolayers with W on the site of an anion beside a vacancy on the site of an anion across the layer, with the host changing"], "method": "Plane-wave PAW DFT in our DFT code, on a free-standing monolayer that repeats only in its plane, with no symmetry and no vibrations. r²SCAN+rVV10 made 114 rough relaxations in a cell of 48 sites at one k-point, from different sites, remade bonds, random moves and net spins, and from the lowest neutral shapes among 120 relaxations in the learned potential PET-MAD and in another. r²SCAN+rVV10 relaxed the lowest few at each charge in the main cell of 108 sites at Γ, and HSE06, which has no dispersion here, relaxed the lowest few of those, and each charge's shape at the next. r²SCAN+rVV10 also tried HSE06's lowest. rev-vdW-DF2 relaxed only r²SCAN+rVV10's lowest, or failing that HSE06's. Each of these three functionals has its own lattice, which is held. Forces were brought under 0.025 eV/Å. The charges from −2 to +2 were tried. The screened hybrid is a single point on HSE06's structure. It is r²SCAN with a share of exact exchange that follows the sheet's calculated screening, from 6% at short range to 100% at long range. Spin–orbit coupling is only in the values that name it, which are single points with any moment along the normal. Each listed charge's lowest state in the main cell was tested by our DFT code's search for lower electronic states. A charged cell is corrected to a lone defect by our own form of the dielectric-slab correction (after Komsa and others, Phys. Rev. X 4, 031044), with r²SCAN+rVV10's static polarisabilities and the far atoms' potentials.", "lab_check_and_known_error": "This kind missed its lab check for levels, sites and ionisation energies, and passed it for the type of doping. The levels were measured by tunnelling in Mo and W dichalcogenides on substrates, while these sheets are free, and are themselves uncertain by 0.1 to 0.35 eV. With spin–orbit shifts added, HSE06's one-electron levels missed 21 measured depths by 0.30 eV on average (14% of the gap, against a mark of 10%), mostly by being shallower, and ordered 87% of clearly different pairs rightly. Its charge transition levels missed 12 by 0.29 eV (15%), the screened hybrid's by 0.27 (14%), and both ordered only 55% rightly. HSE06 had the measured type of doping in 24 of 26 cases, and the site, shape or spin in 10 of 14, some of them measured on thicker crystals, and two hosts' ionisation energies missed by 3% on average. Before doubtful measurements were set aside those were 25 of 29, 10 of 15 and, for three hosts, 6%. No formation energy was checked against a measurement. In r²SCAN+rVV10, and mostly in Mo and W dichalcogenides, a cell about twice as large moved formation energies and levels by 0.02 eV on average (under 1% of the mean energy or gap), though a shallow carrier's can move by 0.2. In that functional VASP repeated 49 formation energies to 0.02 eV on average (0.7% of their mean size), and 99 levels to under 0.01 eV (0.3% of the gap). In 59 cases from across this kind, a search with three times the starts found an HSE06 state that was over 0.1 eV lower (4% of a typical gap) at 10 of 195 charges, by up to 0.85 eV, though at none in a Mo or W dichalcogenide.", "definitions": "A defect counts as named while its guests stay near their sites and no other atom leaves its own by most of a bond. Other defects of the same atoms, such as swaps, weren't searched in full. Charge transition levels are thermodynamic, between the lowest shapes and spins found at each charge, and include the weakly screened energy of charging a sheet in vacuum. Of the band gaps, only the screened hybrid's and G₀W₀'s have that energy too, so a level just beyond another method's edge (a negative depth) can be inside a free sheet's gap. The screened hybrid's depths can be a few tenths of an eV too large, as its gap is mostly wider than G₀W₀'s and lacks spin–orbit coupling. A substrate or a dielectric would narrow the gap, and make donors and acceptors shallower. A carrier spreads over the cell if its mean weight on the outer half of the atoms is over 60% of that on all. A charge that is only such a carrier isn't counted, and a method that doesn't hold a charge has no value for its levels. A defect that is positive at mid-gap acts as a donor, and one that is negative as an acceptor, while a neutral one may still be a deep trap. There two charges are given where a level lies within 0.1 eV, and a neutral defect's spread carrier counts as given up. The screening length is 2π times the in-plane polarisability. One-electron levels are Kohn–Sham eigenvalues above that method's valence band, aligned by the far atoms with no charge correction. They're among the ten bands on either side of the last filled one, less those that spread over the cell. Without spin or spin–orbit coupling each holds two electrons. HSE06's solid reservoirs have r²SCAN+rVV10's cells, which are scaled to its own minimum unless they hold layers, chains or molecules. In a limit that is rich in one of the host's elements, the monolayer sets the other's, and no further compound is considered. A method in which the monolayer is unstable against its elements has no such limits. Heights count from the bent sheet, and nearest atoms are in Å from the defect's middle, with z along the normal. Moments are Hirshfeld's. A small v is a vacancy.", "notes": ["In HSE06 the level to the charge -2 lies well inside the conduction band, and isn't listed."], "host_values": {"lattice_constants_Å": {"HSE06": [3.287], "r²SCAN+rVV10": [3.299], "rev-vdW-DF2": [3.304]}, "bonds_in_HSE06_Å": {"W–Se": [2.52]}, "band_gap_eV": {"HSE06": 2.08, "screened hybrid": 2.58, "r²SCAN+rVV10": 1.7, "rev-vdW-DF2": 1.6, "r²SCAN+rVV10 with spin–orbit coupling": 1.41, "G₀W₀ from r²SCAN, on HSE06's structure": 2.35}, "valence_band_from_the_vacuum_eV": {"HSE06": -5.47, "screened hybrid": -5.77, "r²SCAN+rVV10": -5.34, "rev-vdW-DF2": -5.31, "r²SCAN+rVV10 with spin–orbit coupling": -5.09}, "static_screening_length_in_r²SCAN+rVV10_Å": 44.1, "formation_energy_eV_per_formula_unit": {"HSE06": -1.94, "r²SCAN+rVV10": -1.62, "rev-vdW-DF2": -1.48}}, "formation_energy_when_neutral_eV": {"from bcc W and solid Se (P3_121)": {"HSE06": 8.68, "r²SCAN+rVV10": 8.62, "rev-vdW-DF2": 8.0}, "W-rich": {"HSE06": 6.73, "r²SCAN+rVV10": 7.0, "rev-vdW-DF2": 6.51}, "Se-rich": {"HSE06": 10.62, "r²SCAN+rVV10": 10.24, "rev-vdW-DF2": 9.48}}, "energy_to_part_it_into_its_two_neutral_defects_eV": {"HSE06": 0.67, "r²SCAN+rVV10": 0.75, "rev-vdW-DF2": 0.86}, "charge_with_the_Fermi_level_at_mid_gap": {"HSE06": "0", "screened hybrid": "0", "r²SCAN+rVV10": "0", "rev-vdW-DF2": "0"}, "charges_stable_within_the_gap": {"HSE06": [1, 0, -1], "screened hybrid": [1, 0, -1]}, "charge_transition_levels": [{"transition": "(+2/+1)", "from_the_vacuum_eV": {"HSE06": -5.95, "screened hybrid": -5.97, "r²SCAN+rVV10": -5.94, "rev-vdW-DF2": -5.92, "r²SCAN+rVV10 with spin–orbit coupling": -5.91}, "above_the_valence_band_eV": {"HSE06": -0.48, "screened hybrid": -0.2, "r²SCAN+rVV10": -0.6, "rev-vdW-DF2": -0.61, "r²SCAN+rVV10 with spin–orbit coupling": -0.82}, "below_the_conduction_band_eV": {"HSE06": 2.55, "screened hybrid": 2.78, "r²SCAN+rVV10": 2.3, "rev-vdW-DF2": 2.21, "r²SCAN+rVV10 with spin–orbit coupling": 2.24}}, {"transition": "(+1/0)", "from_the_vacuum_eV": {"HSE06": -5.09, "screened hybrid": -5.11, "r²SCAN+rVV10": -5.12, "rev-vdW-DF2": -5.16, "r²SCAN+rVV10 with spin–orbit coupling": -5.11}, "above_the_valence_band_eV": {"HSE06": 0.39, "screened hybrid": 0.66, "r²SCAN+rVV10": 0.22, "rev-vdW-DF2": 0.15, "r²SCAN+rVV10 with spin–orbit coupling": -0.02}, "below_the_conduction_band_eV": {"HSE06": 1.69, "screened hybrid": 1.92, "r²SCAN+rVV10": 1.48, "rev-vdW-DF2": 1.45, "r²SCAN+rVV10 with spin–orbit coupling": 1.43}}, {"transition": "(0/-1)", "from_the_vacuum_eV": {"HSE06": -3.84, "screened hybrid": -3.87, "r²SCAN+rVV10": -3.88, "rev-vdW-DF2": -3.87, "r²SCAN+rVV10 with spin–orbit coupling": -3.87}, "above_the_valence_band_eV": {"HSE06": 1.64, "screened hybrid": 1.89, "r²SCAN+rVV10": 1.46, "rev-vdW-DF2": 1.45, "r²SCAN+rVV10 with spin–orbit coupling": 1.22}, "below_the_conduction_band_eV": {"HSE06": 0.44, "screened hybrid": 0.68, "r²SCAN+rVV10": 0.24, "rev-vdW-DF2": 0.15, "r²SCAN+rVV10 with spin–orbit coupling": 0.2}}], "agreement_of_the_methods": "HSE06, r²SCAN+rVV10 and rev-vdW-DF2 agree on the sign of the formation energy from the elements, and span 0.68 eV, or 8% of the largest. HSE06, screened hybrid, r²SCAN+rVV10 and rev-vdW-DF2 agree on its charge at mid-gap. From the vacuum, the 4 functionals' (+2/+1) levels span 0.05 eV, or 2% of HSE06's gap. From the vacuum, the 4 functionals' (+1/0) levels span 0.07 eV, or 3% of HSE06's gap. From the vacuum, the 4 functionals' (0/-1) levels span 0.04 eV, or 2% of HSE06's gap.", "states": [{"charge": 2, "method": "HSE06", "net_spin_μB": 0, "structure": "One W lies on a site of Se, with 3 W at 2.44 Å and 6 Se at 3.27 Å. A site of Se is empty, and around it W–W is 3.23 Å, against 3.29 Å in the perfect sheet. The two sites are 3.32 Å apart, one above the other.", "Bader_charges_e": ["W +0.23"], "one_electron_levels_in_the_gap_eV": {"HSE06": ["0.88 (×2): empty, 73% on W, 27% on Se", "1.59 (×2): empty, 76% on W, 24% on Se", "1.68: empty, 76% on W, 24% on Se", "2.00 (×2): empty, 72% on W, 29% on Se"], "r²SCAN+rVV10 with spin–orbit coupling": ["0.34 (×4): empty", "0.86 (×2): empty", "0.93 (×2): empty", "1.12 (×2): empty", "1.31 (×2): empty"]}, "charge_correction_eV": 3.04, "nearest_atoms": ["W 0.00 0.00 1.64", "W 1.61 0.93 0.07", "W 0.00 -1.86 0.07", "W -1.61 0.93 0.07", "Se -3.23 -0.02 -1.65", "Se 3.23 -0.02 -1.65", "Se 1.59 2.81 -1.65", "Se -1.63 -2.78 -1.65", "Se -1.59 2.81 -1.65", "Se 1.64 -2.78 -1.65", "Se -1.63 -2.83 1.71", "Se 3.27 0.00 1.71", "Se -3.27 0.00 1.71", "Se 1.64 2.83 1.71", "Se -1.64 2.83 1.71", "Se 1.64 -2.84 1.71"]}, {"charge": 1, "method": "HSE06", "net_spin_μB": 1, "structure": "One W lies 0.08 Å inwards and 0.38 Å sideways from a site of Se, with 4 W at 2.43 (×2), 2.52 and 3.71 Å and 4 Se at 2.89 (×2) and 3.37 (×2) Å. A site of Se is empty, and around it W–W is 3.11 (×2) and 3.51 Å, against 3.29 Å in the perfect sheet. The two sites are 3.32 Å apart, one above the other.", "largest_moments_μB": ["W 0.34", "W 0.33", "W -0.16", "W 0.11", "W 0.08", "W 0.08"], "Bader_charges_e": ["W +0.22"], "one_electron_levels_in_the_gap_eV": {"HSE06": ["0.19: up, filled, 70% on W, 30% on Se", "1.43: up, empty, 77% on W, 23% on Se", "1.70: up, empty, 69% on W, 31% on Se", "1.77: up, empty, 76% on W, 24% on Se", "1.85: up, empty, 72% on W, 28% on Se", "1.04: down, empty, 70% on W, 30% on Se", "1.40: down, empty, 76% on W, 24% on Se", "1.76: down, empty, 76% on W, 24% on Se", "1.94: down, empty, 73% on W, 27% on Se", "1.98: down, empty, 77% on W, 23% on Se", "2.04: down, empty, 72% on W, 28% on Se"], "r²SCAN+rVV10 with spin–orbit coupling": ["0.06: filled", "0.46: empty", "0.79 (×2): empty", "1.04 (×2): empty", "1.17 (×2): empty", "1.25: empty", "1.33 (×2): empty"]}, "charge_correction_eV": 0.78, "nearest_atoms": ["W 0.00 0.19 1.60", "W 0.00 -1.88 0.16", "W -1.76 0.67 -0.01", "W 1.76 0.67 -0.01", "Se 1.64 2.57 1.71", "Se -1.64 2.57 1.71", "Se 1.59 -2.89 -1.59", "Se -1.59 -2.89 -1.59", "Se 1.64 -2.95 1.73", "Se -1.65 -2.95 1.73", "Se -1.61 2.59 -1.65", "Se 1.61 2.59 -1.65", "Se -3.33 -0.26 -1.75", "Se 3.33 -0.26 -1.75", "Se -3.35 -0.19 1.69", "Se 3.35 -0.19 1.69", "W 0.00 3.55 0.04"]}, {"charge": 0, "method": "HSE06", "net_spin_μB": 0, "structure": "One W lies 0.13 Å inwards and 0.53 Å sideways from a site of Se, with 4 W at 2.42 (×2), 2.56 and 3.53 Å and 2 Se at 2.76 Å. A site of Se is empty, and around it W–W is 3.04 (×2) and 3.65 Å, against 3.29 Å in the perfect sheet. The two sites are 3.32 Å apart, one above the other.", "Bader_charges_e": ["W +0.20"], "one_electron_levels_in_the_gap_eV": {"HSE06": ["0.42: filled, 69% on W, 31% on Se", "1.66: empty, 79% on W, 21% on Se", "1.92: empty, 74% on W, 26% on Se", "1.99: empty, 74% on W, 26% on Se", "2.04: empty, 69% on W, 31% on Se"], "r²SCAN+rVV10 with spin–orbit coupling": ["0.23 (×2): filled", "1.01 (×2): empty", "1.23 (×2): empty", "1.35 (×2): empty", "1.38 (×2): empty"]}, "nearest_atoms": ["W -0.23 -0.13 1.55", "W 1.64 0.94 0.17", "W 0.45 -1.85 -0.01", "W -1.38 1.31 0.00", "Se -1.31 -2.66 1.71", "Se -2.97 0.21 1.71", "Se 1.74 2.84 -1.57", "Se 3.33 0.09 -1.57", "Se 1.75 2.92 1.72", "Se 3.40 0.06 1.72", "Se -1.34 -2.64 -1.61", "Se -2.97 0.16 -1.62", "Se -1.40 3.09 -1.78", "Se 1.98 -2.75 -1.78", "Se -1.47 3.08 1.70", "Se 1.94 -2.81 1.70", "W -3.01 -1.73 0.07"], "next_states_found": [{"higher_by_eV": {"HSE06": 0.37}, "net_spin_μB": 2, "structure": "One W lies 0.09 Å outwards from a site of Se, with 3 W at 2.49 Å and 6 Se at 3.23 Å. A site of Se is empty, and around it W–W is 3.12 Å, against 3.29 Å in the perfect sheet. The two sites are 3.32 Å apart, one above the other."}]}, {"charge": -1, "method": "HSE06", "net_spin_μB": 1, "structure": "One W lies 0.10 Å inwards and 0.45 Å sideways from a site of Se, with 4 W at 2.41 (×2), 2.55 and 3.75 Å and 2 Se at 2.79 Å. A site of Se is empty, and around it W–W is 3.01 (×2) and 3.60 Å, against 3.29 Å in the perfect sheet. The two sites are 3.32 Å apart, one above the other.", "largest_moments_μB": ["W 0.65", "W 0.32", "W -0.10", "W -0.10"], "Bader_charges_e": ["W +0.19"], "one_electron_levels_in_the_gap_eV": {"HSE06": ["0.58: up, filled, 69% on W, 31% on Se", "0.83: up, filled, 72% on W, 28% on Se", "0.54: down, filled, 69% on W, 31% on Se"], "r²SCAN+rVV10 with spin–orbit coupling": ["0.36 (×2): filled", "0.70: filled", "1.37: empty"]}, "charge_correction_eV": 0.72, "nearest_atoms": ["W -0.20 -0.11 1.59", "W 1.63 0.95 0.16", "W 0.45 -1.82 0.01", "W -1.35 1.30 0.01", "Se -1.35 -2.65 1.68", "Se -2.97 0.16 1.68", "Se 3.31 0.07 -1.57", "Se 1.72 2.83 -1.57", "Se -2.96 0.12 -1.59", "Se -1.37 -2.62 -1.59", "Se 3.38 0.05 1.72", "Se 1.73 2.91 1.72", "Se -1.42 3.07 -1.77", "Se 1.95 -2.76 -1.77", "Se -1.49 3.07 1.71", "Se 1.91 -2.82 1.71", "W -3.16 -1.82 0.06"], "next_states_found": [{"higher_by_eV": {"HSE06": 0.27}, "net_spin_μB": 1, "structure": "One W lies 0.11 Å inwards and 1.05 Å sideways from a site of Se, with 4 W at 2.35, 2.50, 3.21 and 3.23 Å and 3 Se at 2.47, 2.72 and 2.83 Å. A site of Se is empty, and around it W–W is 2.55, 3.05 and 3.24 Å, against 3.29 Å in the perfect sheet. The two sites are 3.32 Å apart, one above the other. Of the host's atoms, these have drawn together: W–W from 3.29 to 2.55 Å. Of the host's atoms, these have drawn apart: Se–W from 2.52 to 3.66 Å."}]}], "lowest_neutral_shapes_of_the_search": [{"method": "r²SCAN+rVV10, roughly, in the small cell", "above_the_lowest_eV": 0.0, "net_spin_μB": 0, "structure": "One W lies 0.14 Å inwards and 0.51 Å sideways from a site of Se, with 4 W at 2.41, 2.43, 2.56 and 3.58 Å and 2 Se at 2.74 and 2.86 Å. A site of Se is empty, and around it W–W is 3.01, 3.13 and 3.64 Å, against 3.30 Å in the perfect sheet. The two sites are 3.32 Å apart, one above the other."}, {"method": "r²SCAN+rVV10, roughly, in the small cell", "above_the_lowest_eV": 0.31, "net_spin_μB": 2, "structure": "One W lies 0.07 Å inwards from a site of Se, with 3 W at 2.45 Å and 6 Se at 3.26 (×2), 3.28 (×2) and 3.31 (×2) Å. A site of Se is empty, and around it W–W is 3.27 and 3.29 (×2) Å, against 3.30 Å in the perfect sheet. The two sites are 3.32 Å apart, one above the other."}, {"method": "r²SCAN+rVV10, roughly, in the small cell", "above_the_lowest_eV": 0.56, "net_spin_μB": 0, "structure": "One W lies 0.94 Å along the normal and 1.10 Å sideways from a site of W, with 4 W at 2.45, 2.52, 2.87 and 3.26 Å and 4 Se at 2.52, 2.62, 2.68 and 2.70 Å. From it, that site's other neighbours are 1 Se at 4.45 Å. One W lies 0.94 Å along the normal and 1.09 Å sideways from a site of W, with 4 W at 2.45, 2.52, 2.87 and 3.27 Å and 4 Se at 2.52, 2.61, 2.68 and 2.70 Å. A site of Se is empty, and around it W–W is 2.87 Å, against 3.30 Å in the perfect sheet. A site of Se is empty, and around it W–W is 2.87 Å, against 3.30 Å in the perfect sheet. Of the host's atoms, these have drawn together: W–W from 3.30 to 2.87 Å. The sheet bends by 0.2 Å across the cell."}, {"method": "r²SCAN+rVV10, roughly, in the small cell", "above_the_lowest_eV": 0.74, "net_spin_μB": 0, "structure": "One W lies 1.08 Å sideways from a site of Se, with 4 W at 2.35, 2.55 and 3.25 (×2) Å and 3 Se at 2.48, 2.72 and 2.78 Å. A site of Se is empty, and around it W–W is 2.59, 3.04 and 3.18 Å, against 3.30 Å in the perfect sheet. The two sites are 3.32 Å apart, one above the other. Of the host's atoms, these have drawn together: W–W from 3.30 to 2.59 Å. Of the host's atoms, these have drawn apart: Se–W from 2.53 to 3.61 Å."}], "run_times": ["r²SCAN+rVV10 single point in our DFT code (48 atoms): 18 s on 4 vCPUs (AMD EPYC).", "r²SCAN+rVV10 rough relaxations of the search, up to eight in turn, in our DFT code, 19 runs (47 atoms): 123 to 1,906 s each on 4 vCPUs (AMD EPYC, Intel Xeon).", "relaxations with a learned potential, and not DFT (47 atoms): 11 s on one shared H100.", "relaxations with the learned potential PET-MAD, and not DFT (47 atoms): 129 s on 16 vCPUs (AMD EPYC).", "r²SCAN+rVV10 single point in our DFT code, 7 runs (107 to 108 atoms): 36 to 116 s each on 16 vCPUs (AMD EPYC, Intel Xeon).", "r²SCAN+rVV10 relaxation in our DFT code, 11 runs (107 atoms): 85 to 614 s each on 16 vCPUs (AMD EPYC, Intel Xeon).", "HSE06 single point in our DFT code (108 atoms): 14 s on one H200.", "HSE06 relaxation in our DFT code, 14 runs (107 atoms): 12 to 52 s each on one H200.", "HSE06 search for a lower electronic state in our DFT code, 5 runs (107 atoms): 39 to 70 s each on one H200.", "r²SCAN+rVV10 search for a lower electronic state in our DFT code, 5 runs (107 atoms): 264 to 1,335 s each on 16 vCPUs (AMD EPYC, Intel Xeon).", "screened hybrid single point in our DFT code (108 atoms): 24 s on one H100.", "screened hybrid single point with a search for a lower electronic state in our DFT code, 5 runs (107 atoms): 38 to 110 s each on one H200.", "rev-vdW-DF2 single point in our DFT code (108 atoms): 27 s on 16 vCPUs (AMD EPYC).", "rev-vdW-DF2 relaxation with a search for a lower electronic state in our DFT code, 5 runs (107 atoms): 76 to 212 s each on 16 vCPUs (AMD EPYC, Intel Xeon).", "r²SCAN+rVV10 spin–orbit single point in our DFT code (108 atoms): 14 s on one H100.", "r²SCAN+rVV10 spin–orbit single point with a search for a lower electronic state in our DFT code, 5 runs (107 atoms): 17 to 40 s each on one H200."]}